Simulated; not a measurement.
{"formula": "PbBiO(AsO4)", "space_group": "C2/m", "property": "surface energy and band edges", "of": {"face": "(1 1 0)", "termination": "Bi, with O at 0.50 Å beneath it as cut"}, "method": {"name": "r²SCAN on a slab", "program": "dft"}, "notes": ["The cut parts a slightly buckled plane of atoms, and a face that ends in the whole plane can have very different values.", "The cut breaks 8.4 Bi–O (2.17 to 2.43 Å) and 4.2 Pb–O (2.82 Å) bonds per nm², besides 4.2 Bi–O (2.98 Å) and 4.2 Pb–O (3.00 Å) contacts, for the two new faces together.", "The slab is bare and stoichiometric. A learned potential (PET-OMat) chose its cut and starting positions, from which r²SCAN relaxed it, with its middle held.", "The values leave out spin–orbit coupling.", "The remaining notes are on the crystal's structure and ground state.", "A real form can lie above another if it is made at high pressure or temperature. DFT can also misrank two forms, as r²SCAN puts rutile above anatase, and hcp Co above bcc.", "With spin–orbit coupling a gap in r²SCAN is usually too narrow, so it needn't be nearer the real one than the gap without."], "caution": "Some of these results are doubtful; see the notes after them.", "structure": {"cell": {"a": 13.301, "b": 5.531, "c": 7.086, "beta": 112.44}, "sites": [["Pb", "4i", 0.1618, 0, 0.1241], ["Bi", "4i", 0.486, 0, 0.746], ["As", "4i", 0.1623, 0, 0.6509], ["O", "4g", 0, 0.2651, 0], ["O", "4i", 0.0863, 0, 0.3991], ["O", "4i", 0.2972, 0, 0.697], ["O", "8j", 0.1401, 0.247, 0.7729]], "relaxed_in": "r²SCAN", "starting_structure": "a calculated one from the Materials Project", "slab": {"atoms": 64, "thickness_A": 20.2, "surface_cell": {"a": 7.09, "b": 7.2, "gamma": 110.6}}}, "values": {"surface_energy_J_per_m2": null, "ionisation_energy_eV": null, "electron_affinity_eV": null}, "ground_state": {"method": "r²SCAN", "program": "dft", "energy_above_hull_meV_per_atom": 14, "magnetic_order": "none"}, "notes_on_the_results": {"notes": ["More than 3.5 Å below the face, neighbouring atoms move 0.5 Å against each other as the slab relaxes, so it may no longer be a piece of this crystal. So its figures are unreliable, and none is given as a value.", "The remaining notes are on the crystal's structure and ground state.", "The crystal lies 14 meV per atom above another structure of this formula, one from OQMD in space group P-1.", "Without spin–orbit coupling, a wide gap in r²SCAN of an oxide of Bi is typically within about 10% of the measured edge of absorption."], "on_the_method": {"known_error": "None applies, since it gives no value."}}, "run_times": {"this_property": ["The learned potential PET-OMat, first guess at the structure, which DFT may not use (16 atoms): 15 s on 4 vCPUs (AMD EPYC).", "The learned potential PET-OMat, screening and relaxations of candidate slabs, 3 runs (at most 128 atoms): from 1.8 min (1 face) to 16 min (13 faces) on 16 vCPUs, summing to 19 min.", "r²SCAN relaxation in a fixed cell, 2 runs (48 atoms, 6 k-points, cell with vacuum): 81 s (9 steps) and 96 s (8 steps) on 4 vCPUs (Intel Xeon 6975P-C).", "r²SCAN relaxation in a fixed cell, 6 runs (cell with vacuum): from 19 s (32 atoms, 9 k-points, 7 steps) to 85 s (80 atoms, 6 k-points, 9 steps) on 16 vCPUs (Intel Xeon), summing to 4.9 min.", "r²SCAN single point, 6 runs: from 8 s (16 atoms, 45 k-points) to 99 s (48 atoms, 9 k-points, cell with vacuum) on 4 vCPUs, summing to 3.9 min.", "r²SCAN single point, 8 runs (cell with vacuum): from 10 s (48 atoms, 4 k-points) to 43 s (80 atoms, 9 k-points) on 16 vCPUs (Intel Xeon), summing to 3.3 min.", "r²SCAN single point with band energies, 4 runs (cell with vacuum): from 53 s (48 atoms, 16 k-points, bands at 26 k-points) to 91 s (80 atoms, 9 k-points, bands at 20 k-points) on 16 vCPUs (Intel Xeon), summing to 4.8 min.", "r²SCAN single point with band energies, 2 runs (16 atoms, bands at 1 k-point): 11 s (48 k-points) and 12 s (36 k-points) on 4 vCPUs (Intel Xeon).", "HSE06 single point with band energies (16 atoms, 48 k-points, bands at 3 k-points): 18 s on 16 vCPUs (Intel Xeon).", "HSE06 single point, 3 runs (cell with vacuum): from 53 s (32 atoms, 9 k-points) to 74 s (48 atoms, 4 k-points) on 16 vCPUs (Intel Xeon), summing to 3.3 min.", "Together these used 10 vCPU-hours.", "These runs were for 4 cuts of its faces together."]}}